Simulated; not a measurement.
{"formula": "LaPdZn11", "space_group": "C2/m", "property": "Bader charges", "method": {"name": "r²SCAN, with Bader's analysis of the density", "program": "our DFT code", "known_error": "In our tests on over 100 crystals, our DFT code's and VASP's mean charges of an element differed by 0.01 e in the median, and by about 0.3 e at most, in perchlorates, where our DFT code's match a calculation with all the electrons."}, "notes": ["Sites are numbered by element in the order of the structure's list, and are given only where an element's atoms differ by 0.05 e or more.", "A Bader charge is not an oxidation state: in a salt it's usually smaller, and in an alloy it also counts how the atoms share the space.", "Our own script averages the atoms' charges, and gives any maximum of the density on a bond between two like atoms of a non-metal or metalloid to those atoms.", "Electrons between the atoms, as in an electride, count as an atom's unless the density has a maximum there."], "structure": {"cell": {"a": 5.061, "b": 12.791, "c": 6.84, "beta": 111.58}, "sites": [["La", "2a", 0, 0, 0], ["Pd", "2c", 0, 0, 0.5], ["Zn", "2d", 0, 0.5, 0.5], ["Zn", "4e", 0.25, 0.25, 0], ["Zn", "8j", 0.1118, 0.386, 0.2272], ["Zn", "8j", 0.1691, 0.1774, 0.3581]], "relaxed_in": "r²SCAN", "starting_structure": "a calculated one from the Alexandria database"}, "values": {"mean_charges_e": {"La": 1.4, "Pd": -0.81, "Zn": -0.05}, "charges_of_unlike_sites_e": {"Zn1": 0.04, "Zn2": -0.15, "Zn3": -0.09, "Zn4": 0.01}, "mean_basin_volumes_Å3": {"La": 21.8, "Pd": 18.4, "Zn": 15.1}}, "ground_state": {"method": "r²SCAN", "program": "our DFT code", "energy_above_hull_meV_per_atom": 41, "magnetic_order": "none"}, "run_times": {"this_property": ["Our DFT code, r²SCAN single point with Bader charges (13 atoms, 450 k-points): 23 s on 16 vCPUs (AMD EPYC)."]}}